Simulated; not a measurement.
{"formula": "C14H16N2O6Zn", "space_group": "P2_1/c", "property": "effective masses", "method": {"name": "r²SCAN+rVV10 without spin–orbit coupling or phonons, as the bare bands' conductivity masses, averaged over each edge's carriers at 300 K", "program": "The DFT code and BoltzTraP2 26.3.1"}, "notes": ["A carrier's mass is the harmonic mean over directions.", "The distance to the next band is the least at one k-point, among the states within 0.1 eV of the edge.", "A density-of-states mass gives the effective density of states at 300 K, and can lie under the conductivity mass where a band isn't parabolic.", "Coordinates of k are in the reciprocal axes of the conventional cell.", "The remaining notes are on the crystal's structure and ground state.", "The gap in r²SCAN+rVV10 is typically 20 to 30% too narrow, by our tests."], "caution": "Some of these results are doubtful; see the notes after them.", "structure": {"cell": {"a": 9.093, "b": 8.438, "c": 11.065, "beta": 125}, "sites": [["N", "4e", 0.2578, 0.0678, 0.0546], ["H", "4e", 0.0181, 0.1543, 0.1997], ["H", "4e", 0.0918, -0.0132, 0.2865], ["H", "4e", 0.1475, 0.1762, 0.854], ["H", "4e", 0.1727, 0.0424, 0.6396], ["H", "4e", 0.2796, 0.7056, 0.3432], ["H", "4e", 0.2992, 0.0432, 0.5646], ["H", "4e", 0.389, 0.535, 0.76], ["H", "4e", 0.4395, 0.227, 0.4117], ["Zn", "2a", 0, 0, 0], ["C", "4e", 0.1449, 0.6684, 0.024], ["C", "4e", 0.2599, 0.5299, 0.1229], ["C", "4e", 0.2717, 0.1518, 0.9594], ["C", "4e", 0.4093, 0.6669, 0.3714], ["C", "4e", 0.4077, 0.0331, 0.1866], ["C", "4e", 0.4219, 0.5789, 0.2708], ["C", "4e", 0.4356, 0.2047, -0.0073], ["O", "4e", 0.0932, 0.0612, 0.2186], ["O", "4e", 0.0987, 0.6689, 0.8923], ["O", "4e", 0.1008, 0.7287, 0.5797]], "relaxed_in": "r²SCAN+rVV10", "starting_structure": "a measured one from the Crystallography Open Database"}, "values": {"electron_mass_mₑ": 22, "electron_masses_by_direction_mₑ": {"at 10° from [101]": 12, "along b": 29, "at 4° from [10−1]": 49}, "electron_mass_within_layers_mₑ": 19, "electron_density_of_states_mass_mₑ": 15, "effective_density_of_conduction_states_at_300_K_per_cm3": 1.5e+21, "conduction_bottom_at": "near k = (0.03, 0, 0.3)", "distance_to_the_next_conduction_band_eV": 0.0, "hole_mass_mₑ": 5.0, "hole_masses_by_direction_mₑ": {"at 8° from the normal to the bc plane": 2.9, "along b": 7.4, "at 8° from c": 8.3}, "hole_mass_within_layers_mₑ": 4.1, "hole_density_of_states_mass_mₑ": 4.4, "effective_density_of_valence_states_at_300_K_per_cm3": 2.3e+20, "valence_top_at": "Γ", "distance_to_the_next_valence_band_eV": 0.01}, "ground_state": {"method": "r²SCAN+rVV10", "program": "dft", "energy_above_hull_meV_per_atom": 144, "magnetic_order": "none"}, "notes_on_the_results": {"notes": ["The conduction band comes within 0.02 eV of its bottom at Γ too.", "The remaining notes are on the crystal's structure and ground state.", "Its volume ends 5% smaller than in the measured structure from which it began. The calculation leaves out thermal and zero-point expansion."], "on_the_method": {"known_error": "We have no test on bands as narrow as its electrons' and holes', whose masses depend strongly on the functional, and whose real carriers often hop as small polarons."}}, "run_times": {"this_property": ["r²SCAN+rVV10 single point with band energies, 6 runs (78 atoms, 18 k-points): from 10 s (bands at 1 k-point) to 82 s (bands at 320 k-points) on 16 vCPUs (AMD EPYC), summing to 4.8 min.", "BoltzTraP2, band interpolation and Boltzmann transport (78 atoms, 8 bands, 272 irreducible k-points): 3 s on 4 vCPUs (AMD EPYC).", "Together these used 76 vCPU-minutes."]}}